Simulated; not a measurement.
{"formula": "KCr4O8", "space_group": "I4/m", "property": "magnetic moments under pressure", "method": {"name": "r²SCAN+U (U = 1 eV on Cr), from cells of slightly less and more volume with the shape and atoms relaxed, at 0 K", "program": "dft", "known_error": "In our tests of r²SCAN on three strongly magnetic metals, the net moment's fall with pressure was within 12% of the measured one in two of them, but three times too small in YFe₂, and in 29 crystals whose d ln m/d ln V was 1 or more, another meta-GGA found no magnetic order in half, and typically differed by a factor of two in the rest."}, "notes": ["The remaining notes are on the crystal's structure and ground state.", "r²SCAN+U can choose the wrong magnetic order, or give one to a crystal that really has none."], "caution": "The crystal's structure or ground state is in some doubt; see the notes after the results.", "values": {"log_moment_slope_with_log_volume": 0.55, "hydrostatic_bulk_modulus_GPa": 155}, "structure": {"cell": {"a": 9.766, "c": 2.945}, "sites": [["K", "2a", 0, 0, 0], ["Cr", "8h", 0.1524, 0.3361, 0], ["O", "8h", 0.0396, 0.6626, 0], ["O", "8h", 0.2975, 0.6542, 0]], "relaxed_in": "r²SCAN+U (U = 1 eV on Cr)", "starting_structure": "a calculated one from the Materials Project"}, "ground_state": {"method": "r²SCAN+U", "program": "dft", "energy_above_hull_meV_per_atom": 8, "magnetic_order": "ferromagnetic"}, "notes_on_the_results": {"notes": ["With 2% less and more volume (steps of 0.02 in ln V), and the shape and atoms relaxed, in the same magnetic order, the pressure changes by +3.22 and −2.97 GPa, which is a bulk modulus of 155 GPa. Each 1% of volume changes a by 0.38% and c by 0.24%.", "The integral of the spin density's size, which is 0.84 μB per atom, changes by −1.07% when squeezed and by +1.13% when stretched, so d ln m/d ln V is 0.55. The net moment doesn't change.", "The remaining notes are on the crystal's structure and ground state.", "The crystal comes out as a metal with its U, which suits insulators: a U favours moments, and an order of charges or orbitals that would open a gap can be missed."]}, "run_times": {"this_property": ["r²SCAN+U relaxation in a fixed cell, 5 runs (13 atoms, 625 k-points, spin-polarised): from 20 s (2 steps) to 40 s (4 steps) on 16 vCPUs (AMD EPYC), summing to 2.5 min."]}}